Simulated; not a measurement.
{"formula": "Ba2Lu2O5", "space_group": "Ima2", "property": "lattice thermal conductivity", "of": {"temperature_K": 600}, "method": {"name": "the phonons' Boltzmann equation with three-phonon, four-phonon and isotope scattering, and wave-like tunnelling between branches, on forces from r²SCAN", "program": "The DFT code, phono3py 4.13 and FourPhonon 1.3, with our own scripts for the force constants", "known_error": "In our test of r²SCAN near 300 K on 7 crystals with such strongly damped phonons, it was typically a factor of 1.4 from the measured value, and mostly too low."}, "notes": ["The crystal is taken as perfectly ordered, and any mixing of its elements on one kind of site, as in a solid solution, would usually lower the conductivity, and greatly if their masses differ widely.", "The conductivity is a mean over directions, for the perfect lattice as it is at 0 K, whether or not that survives to this temperature.", "The force constants were fitted to the forces in 78 randomly displaced supercells, with Born charges found by perturbation theory with r²SCAN.", "The strongest bonds set the cubic forces' share, which says little of a loosely held atom.", "The carriers' medians are weighted by the heat that each mode carries, and that of the free path needn't be the product of the other two. These medians follow whichever modes still carry the heat, so more scattering can raise them.", "Branches are counted from the lowest at each wavevector.", "The phonons' mesh has 378 wavevectors, and a listed mode's share of the heat is that of all its equivalent wavevectors together. The modes nearest Γ also stand for the longer waves that the mesh misses, so their shares, and those of the lowest frequencies, depend on the mesh. The four-phonon rates are sampled at random, so the lifetime and share of a mode that is scattered mostly that way can be far off.", "Tunnelling between branches is in the conductivity, and is left out of the shares of the heat and of the medians.", "The grains' walls are taken to scatter every phonon. The values by axis within one grain have the bulk crystal's tunnelling.", "An element's sites are numbered in the order in which the structure lists them.", "Wavevectors q are in the reciprocal axes of the conventional cell. After ≡ comes the shortest equivalent one.", "The remaining notes are on the crystal's structure and ground state.", "The gap in r²SCAN is typically 20 to 30% too narrow, by our tests."], "caution": "Some of these results are doubtful; see the notes after them.", "structure": {"cell": {"a": 16.55, "b": 6.312, "c": 6.132}, "sites": [["Ba", "8c", 0.1071, 0.0222, 0], ["Lu", "4a", 0, 0, 0.4933], ["Lu", "4b", 0.25, 0.5691, 0.0316], ["O", "4b", 0.25, 0.6412, 0.3651], ["O", "8c", 0.0113, 0.7456, 0.2461], ["O", "8c", 0.1373, 0.0642, 0.4721]], "relaxed_in": "r²SCAN", "starting_structure": "a calculated one from the Open Quantum Materials Database"}, "values": {"conductivity_W_per_m_K": 1.5, "conductivity_by_axis_W_per_m_K": {"a": 1.5, "b": 1.5, "c": 1.5}, "isotopically_pure_conductivity_W_per_m_K": 1.5, "conductivity_in_100_nm_grains_W_per_m_K": 1.2, "conductivity_by_axis_within_one_100_nm_grain_W_per_m_K": {"a": 1.2, "b": 1.2, "c": 1.2}, "frequency_below_which_heat_is_carried_in_100_nm_grains_cm-1": {"50%": 42, "90%": 242}, "percent_of_heat_by_the_lowest_three_branches_in_100_nm_grains": 69, "lattice_thermal_diffusivity_mm2_per_s": 0.66, "isochoric_heat_capacity_MJ_per_m3_K": 2.23, "heat_carriers": {"median_free_path_nm": 20, "median_speed_km_per_s": 2.3, "median_lifetime_ps": 7.3, "percent_of_heat_capacity_that_carries_half_the_heat": 0.39}, "frequency_below_which_heat_is_carried_cm-1": {"50%": 37, "90%": 187}, "percent_of_heat_by_frequency_cm-1": {"0 to 50": 70, "50 to 100": 14, "100 to 150": 6, "150 to 200": 2, "200 to 250": 2, "250 to 300": 1, "300 to 350": 1, "over 350": 5}, "percent_of_heat_by_branch": {"1": 26, "2": 29, "3": 21, "4": 1, "5": 1, "6": 1, "7 to 54": 21}, "modes_that_carry_the_most_heat": [{"branch": 1, "at": "q = (0, 0, 1/9)", "equivalent_wavevectors": 2, "frequency_cm-1": 15, "speed_km_per_s": 2.4, "lifetime_ps": 75, "percent_of_heat": 4.7}, {"branch": 2, "at": "q = (1/3, 0, 0)", "equivalent_wavevectors": 2, "frequency_cm-1": 17, "speed_km_per_s": 2.5, "lifetime_ps": 46, "percent_of_heat": 3.4}, {"branch": 1, "at": "q = (1/3, 0, 0)", "equivalent_wavevectors": 2, "frequency_cm-1": 17, "speed_km_per_s": 2.5, "lifetime_ps": 39, "percent_of_heat": 3.0}, {"branch": 2, "at": "q = (1/3, 1/7, 1/9)", "equivalent_wavevectors": 8, "frequency_cm-1": 29, "speed_km_per_s": 2.4, "lifetime_ps": 13, "percent_of_heat": 2.9}, {"branch": 3, "at": "q = (1/3, 0, 1/9)", "equivalent_wavevectors": 4, "frequency_cm-1": 41, "speed_km_per_s": 4.3, "lifetime_ps": 7.5, "percent_of_heat": 2.9}, {"branch": 3, "at": "q = (1/3, 1/7, 0)", "equivalent_wavevectors": 4, "frequency_cm-1": 47, "speed_km_per_s": 4.3, "lifetime_ps": 6.5, "percent_of_heat": 2.7}, {"branch": 3, "at": "q = (1/3, 1/7, 1/9)", "equivalent_wavevectors": 8, "frequency_cm-1": 53, "speed_km_per_s": 3.9, "lifetime_ps": 4.4, "percent_of_heat": 2.6}, {"branch": 3, "at": "q = (0, 1/7, 0)", "equivalent_wavevectors": 2, "frequency_cm-1": 34, "speed_km_per_s": 4.1, "lifetime_ps": 10, "percent_of_heat": 2.5}], "heat_capacity_weighted_anharmonic_linewidth_percent_of_frequency": 7.8, "cubic_forces_at_classical_thermal_displacements_percent_of_harmonic": 24, "four_phonon_percent_of_heat_carrying_phonons_scattering": 16, "tunnelling_percent_of_conductivity": 32}, "ground_state": {"method": "r²SCAN", "program": "dft", "energy_above_hull_meV_per_atom": 36, "magnetic_order": "none"}, "notes_on_the_results": {"notes": ["The conductivity would be 14% higher without four-phonon scattering, and unchanged in the relaxation-time approximation.", "Our own correction for the longest sound waves, which phono3py's mesh samples poorly, gives 12% of the conductivity.", "Tunnelling isn't calculated again for the mean values without four-phonon scattering, with one isotope of each element and in grains, but is held at 0.47 W/(m K).", "By the fitted force constants, the lowest optical mode at Γ is 71 cm⁻¹, with 56% of its kinetic energy on Lu (51% on Lu2), 31% on Ba and 13% on O; and the lowest mode of the waves that double the cell, at the zone-boundary point q = (0, 0, 1) ≡ (1, 0, 0), is 40 cm⁻¹, moving the atoms mostly along c, with 59% of its kinetic energy on Ba and 34% on Lu (34% on Lu1).", "At 600 K its phonons are strongly damped. Heat then also shifts their frequencies, which is left out, and can change the value by a third or more.", "A separate calculation of its harmonic spectrum, by frozen waves, found no imaginary mode at its own wavevectors.", "The remaining notes are on the crystal's structure and ground state.", "Another structure of this formula, one built by analogy in space group Pbam, lies 6 meV per atom below the crystal."]}, "run_times": {"this_property": ["Drawing of randomly displaced supercells: 1 s on 4 vCPUs (Intel Xeon).", "r²SCAN single point, 52 runs: from 11 s (90 atoms, 2 k-points) to 31 s (90 atoms, 6 k-points) on 16 vCPUs (AMD EPYC), summing to 16 min.", "r²SCAN single point, 30 runs: from 27 s to 38 s (both of those: 72 atoms, 2 k-points) on 4 vCPUs (AMD EPYC), summing to 17 min.", "r²SCAN DFPT permittivity and Born charges with their ground state (18 atoms, 72 k-points, further k-points of its own for the field's response): 37 s on 16 vCPUs (AMD EPYC).", "phono3py and FourPhonon, phonon Boltzmann transport with three-phonon scattering and randomly sampled four-phonon processes, after a fit of force constants to given forces (18 atoms, 378 three-phonon q-points): 3.6 min on 16 vCPUs (Intel Xeon).", "Together these used 6.4 vCPU-hours."]}}